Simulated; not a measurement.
{"formula": "Yb2Pb", "space_group": "P6_3/mmc", "property": "surface energy and work function", "of": {"face": "(1 0 -1 0)", "termination": "half a plane of Yb, with YbPb at 1.55 Å beneath it as cut"}, "method": {"name": "r²SCAN on a slab", "program": "dft", "known_error": "In our r²SCAN tests, work functions were 0.2 eV too low on average and up to 0.7 (37 faces of 16 crystals), and five elements' mean surface energies within 21% of measurement; compounds' are untested."}, "notes": ["The surface stress is rough: in our test on one face of a metal, it went from 0.8 to 1.9 N/m with the mesh and the thickness.", "The cut leaves half of one plane on each side, and a face that ends in a whole plane can have very different values.", "The cut breaks 21.4 Yb–Pb (3.11 to 3.56 Å) and 16.0 Yb–Yb (3.56 Å) bonds per nm², for the two new faces together.", "The slab is bare and stoichiometric. A learned potential (PET-OMat) chose its cut and starting positions, from which r²SCAN relaxed it. A reconstruction may have been missed, and no other thickness was tried.", "The values leave out spin–orbit coupling.", "The remaining notes are on the crystal's structure and ground state.", "r²SCAN binds trivalent Yb too weakly, by about 0.6 eV for each Yb atom beyond its usual error, and divalent YbCl₂ by 0.4, in our tests against measurement. It also puts Yb's filled 4f levels too high, which narrows the gap of a compound of divalent Yb or closes it."], "caution": "The crystal's structure or ground state is in some doubt; see the notes after the results.", "structure": {"cell": {"a": 5.387, "c": 6.945}, "sites": [["Yb", "2a", 0, 0, 0], ["Yb", "2c", "1/3", "2/3", 0.25], ["Pb", "2d", "1/3", "2/3", 0.75]], "relaxed_in": "r²SCAN", "starting_structure": "a calculated one from the Materials Project", "slab": {"atoms": 36, "thickness_A": 14.0, "surface_cell": {"a": 6.95, "b": 10.77, "gamma": 90.0}}}, "values": {"surface_energy_J_per_m2": 0.88, "work_function_eV": 3.12, "tensile_surface_stress_averaged_over_directions_N_per_m": 0.5, "outer_atoms_move_out_from_slab_middle_A": {"Yb": -0.35}}, "ground_state": {"method": "r²SCAN", "program": "dft", "energy_above_hull_meV_per_atom": 0, "magnetic_order": "none"}, "notes_on_the_results": {"notes": ["Another cut of this face gives 0.99 J/m².", "The remaining notes are on the crystal's structure and ground state.", "The crystal's relaxation began in space group Pnma with 12 atoms in the primitive cell, and ended within 0.03 Å of the higher symmetry of space group P6_3/mmc.", "Spin–orbit coupling takes the ground state's density of states at the Fermi level from 0.58 to 7.12 per eV per atom. So large a change may come from a sharp peak, and is then unreliable."]}, "run_times": {"this_property": ["The learned potential PET-OMat, first guess at the structure, which DFT may not use (6 atoms): 9 s on 4 vCPUs (AMD EPYC).", "The learned potential PET-OMat, screening and relaxations of candidate slabs, 3 runs (at most 112 atoms): from 26 s (1 face) to 3.1 min (13 faces) on 16 vCPUs (AMD EPYC), summing to 4.1 min.", "r²SCAN relaxation in a fixed cell, 5 runs (cell with vacuum, 5 steps): from 19 s (12 atoms, 49 k-points) to 4.3 min (36 atoms, 24 k-points) on 16 vCPUs, summing to 7.4 min.", "r²SCAN single point, 6 runs: from 21 s (12 atoms, 660 k-points) to 62 s (36 atoms, 48 k-points, cell with vacuum) on 16 vCPUs, summing to 3.7 min.", "r²SCAN single point, 4 runs: from 23 s (6 atoms, 1,210 k-points) to 89 s (6 atoms, 1,232 k-points) on 4 vCPUs (Intel Xeon), summing to 4.0 min.", "Together these used 4.3 vCPU-hours.", "These runs were for 5 cuts of its faces together."]}}